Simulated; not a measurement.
{"material": "amorphous Ca₀.₇Al₀.₃O₀.₈₄N₀.₂₁ on GaN", "family": "amorphous insulators on GaN and silicon carbide", "design": {"channel": "GaN", "host": "Ca", "guest": "Al", "share": 0.3, "nitrogen": 0.2}, "what": "one periodic stack of amorphous Ca₀.₇Al₀.₃O₀.₈₄N₀.₂₁ and GaN(0001), with two interfaces", "formula": "Al18Ca42Ga120H18N134O57", "method": "Quenched from the melt with the learned potential PET-MAD, and partly relaxed in r²SCAN with the channel's inner planes held. The barriers use this stack's line-up, HSE06 edges for the channel, and dielectric-dependent PBE0 edges for the vibrating glass. The channel is two mirrored halves, whose backs are capped with hydrogen and face each other across a gap.", "check_against_measurements": {"summary": "Barriers for holes were compared with 18 photoemission values from three groups, mostly of simple oxides on GaN. A change of insulator within one group's values was 0.63 eV off, against 1.03 eV for predicting no change, but among the metal oxides alone it was hardly better than predicting no change. Barriers for electrons failed the same check (1.6 eV off, no better than no change), and oxynitrides, the interface's own dipole and the other properties are unchecked.", "properties": {"barrier for holes": {"bar": "missed, with an error in a change of 0.63 eV, where 0.5 was allowed and predicting no change gives 1.03", "least_change_taken_as_resolved": "0.65 eV"}}, "failed": {"barrier for electrons": "an error in a change of 1.63 eV, against a bar of 0.50 and 1.60 for predicting no change"}}, "known_limit": "Against 12 measured cases on GaN and SiC, ten of this method's conduction edges were within about 0.8 eV, as often high as low. MgO's was about 3 eV too low, and that of an oxide of Al and Ti 1.5 eV too high. So a change in the barrier for electrons between insulators was no better than predicting none.", "caveats": ["By our own rule, a cell is partly crystallised if its cations' strongest Bragg peak is over half a perfect crystal's. Glassy ones have 0.15 to 0.4 of it, and some lie between.", "The hybrid's gaps of these glasses can miss those of real films by about 2 eV either way. Silica's is 9.9 eV against a measured 8.9 (Afanas'ev and Stesmans, 2000), and MgO's barriers on GaN are 2.3 eV for holes and 0.1 for electrons, against a measured 1.2 and 2.8 (Supardan and colleagues, 2019)."], "quench_ps": 13.8, "partly_crystallised": false, "strongest_bragg_peak_of_the_cations": 0.251, "barriers_ev": {"electrons": 1.02, "holes": -0.336}, "r2scan_gap_at_one_k_point_ev": 1.035, "largest_force_left_ev_angstrom": 0.069, "structure_from_learned_potential": {"lattice_angstrom": [[9.567, 5.524, 0.0], [-9.567, 5.524, 0.0], [0.0, 0.0, 49.448]], "sites_fractional": [["Ga", 0.9993, 0.5038, 0.5671], ["Ga", 0.1679, 0.8332, 0.5663], ["Ga", 0.004, 0.0002, 0.5574], ["Ga", 0.1599, 0.3279, 0.5689], ["Ga", 0.3337, 0.6655, 0.5653], ["Ga", 0.3325, 0.1645, 0.5729], ["Ga", 0.502, 0.4983, 0.5673], ["Ga", 0.6602, 0.8304, 0.5661], ["Ga", 0.4932, 0.9985, 0.5681], ["Ga", 0.6721, 0.3381, 0.5673], ["Ga", 0.8346, 0.6779, 0.5717], ["Ga", 0.8209, 0.1624, 0.5677], ["N", 0.167, 0.6655, 0.5532], ["N", 0.3299, 0.003, 0.5547], ["N", 0.1707, 0.1692, 0.5546], ["N", 0.3301, 0.4941, 0.5552], ["N", 0.4981, 0.8347, 0.5537], ["N", 0.4976, 0.329, 0.5561], ["N", 0.6661, 0.667, 0.5542], ["N", 0.8329, 0.9985, 0.5546], ["N", 0.6601, 0.1641, 0.5538], ["N", 0.837, 0.5119, 0.5549], ["N", 0.0002, 0.8315, 0.5536], ["N", 0.9935, 0.3308, 0.5557], ["Ga", 0.1665, 0.6661, 0.5144], ["Ga", 0.3334, 0.0015, 0.5155], ["Ga", 0.1715, 0.1705, 0.5144], ["Ga", 0.3334, 0.4992, 0.5153], ["Ga", 0.4995, 0.8341, 0.5145], ["Ga", 0.4994, 0.3319, 0.516], ["Ga", 0.6672, 0.6661, 0.5152], ["Ga", 0.8308, 1.0, 0.5139], ["Ga", 0.6652, 0.1663, 0.5149], ["Ga", 0.8338, 0.5021, 0.5156], ["Ga", 0.9993, 0.8291, 0.5139], ["Ga", 0.9993, 0.3333, 0.5156], ["N", 0.0, 0.5, 0.502], ["N", 0.1667, 0.8333, 0.502], ["N", 0.0, 0.0, 0.502], ["N", 0.1667, 0.3333, 0.502], ["N", 0.3333, 0.6667, 0.502], ["N", 0.3333, 0.1667, 0.502], ["N", 0.5, 0.5, 0.502], ["N", 0.6667, 0.8333, 0.502], ["N", 0.5, 0.0, 0.502], ["N", 0.6667, 0.3333, 0.502], ["N", 0.8333, 0.6667, 0.502], ["N", 0.8333, 0.1667, 0.502], ["Ga", 0.0, 0.5, 0.4624], ["Ga", 0.1667, 0.8333, 0.4624], ["Ga", 0.0, 0.0, 0.4624], ["Ga", 0.1667, 0.3333, 0.4624], ["Ga", 0.3333, 0.6667, 0.4624], ["Ga", 0.3333, 0.1667, 0.4624], ["Ga", 0.5, 0.5, 0.4624], ["Ga", 0.6667, 0.8333, 0.4624], ["Ga", 0.5, 0.0, 0.4624], ["Ga", 0.6667, 0.3333, 0.4624], ["Ga", 0.8333, 0.6667, 0.4624], ["Ga", 0.8333, 0.1667, 0.4624], ["N", 0.1667, 0.6667, 0.4494], ["N", 0.3333, 1.0, 0.4494], ["N", 0.1667, 0.1667, 0.4494], ["N", 0.3333, 0.5, 0.4494], ["N", 0.5, 0.8333, 0.4494], ["N", 0.5, 0.3333, 0.4494], ["N", 0.6667, 0.6667, 0.4494], ["N", 0.8333, 1.0, 0.4494], ["N", 0.6667, 0.1667, 0.4494], ["N", 0.8333, 0.5, 0.4494], ["N", 0.0, 0.8333, 0.4494], ["N", 1.0, 0.3333, 0.4494], ["Ga", 0.1667, 0.6667, 0.4098], ["Ga", 0.3333, 1.0, 0.4098], ["Ga", 0.1667, 0.1667, 0.4098], ["Ga", 0.3333, 0.5, 0.4098], ["Ga", 0.5, 0.8333, 0.4098], ["Ga", 0.5, 0.3333, 0.4098], ["Ga", 0.6667, 0.6667, 0.4098], ["Ga", 0.8333, 1.0, 0.4098], ["Ga", 0.6667, 0.1667, 0.4098], ["Ga", 0.8333, 0.5, 0.4098], ["Ga", 0.0, 0.8333, 0.4098], ["Ga", 1.0, 0.3333, 0.4098], ["N", 0.0, 0.5, 0.3969], ["N", 0.1667, 0.8333, 0.3969], ["N", 0.0, 0.0, 0.3969], ["N", 0.1667, 0.3333, 0.3969], ["N", 0.3333, 0.6667, 0.3969], ["N", 0.3333, 0.1667, 0.3969], ["N", 0.5, 0.5, 0.3969], ["N", 0.6667, 0.8333, 0.3969], ["N", 0.5, 0.0, 0.3969], ["N", 0.6667, 0.3333, 0.3969], ["N", 0.8333, 0.6667, 0.3969], ["N", 0.8333, 0.1667, 0.3969], ["Ga", 0.0, 0.5, 0.3573], ["Ga", 0.1667, 0.8333, 0.3573], ["Ga", 0.0, 0.0, 0.3573], ["Ga", 0.1667, 0.3333, 0.3573], ["Ga", 0.3333, 0.6667, 0.3573], ["Ga", 0.3333, 0.1667, 0.3573], ["Ga", 0.5, 0.5, 0.3573], ["Ga", 0.6667, 0.8333, 0.3573], ["Ga", 0.5, 0.0, 0.3573], ["Ga", 0.6667, 0.3333, 0.3573], ["Ga", 0.8333, 0.6667, 0.3573], ["Ga", 0.8333, 0.1667, 0.3573], ["N", 0.1667, 0.6667, 0.3444], ["N", 0.3333, 1.0, 0.3444], ["N", 0.1667, 0.1667, 0.3444], ["N", 0.3333, 0.5, 0.3444], ["N", 0.5, 0.8333, 0.3444], ["N", 0.5, 0.3333, 0.3444], ["N", 0.6667, 0.6667, 0.3444], ["N", 0.8333, 1.0, 0.3444], ["N", 0.6667, 0.1667, 0.3444], ["N", 0.8333, 0.5, 0.3444], ["N", 0.0, 0.8333, 0.3444], ["N", 1.0, 0.3333, 0.3444], ["H", 0.3333, 1.0, 0.3238], ["H", 0.1667, 0.1667, 0.3238], ["H", 0.3333, 0.5, 0.3238], ["H", 0.5, 0.8333, 0.3238], ["H", 0.6667, 0.6667, 0.3238], ["H", 0.6667, 0.1667, 0.3238], ["H", 0.8333, 0.5, 0.3238], ["H", 0.0, 0.8333, 0.3238], ["H", 1.0, 0.3333, 0.3238], ["Ga", 0.9919, 0.4854, 0.0023], ["Ga", 0.1632, 0.8309, 0.0043], ["Ga", 0.0029, 0.0014, 0.0001], ["Ga", 0.2018, 0.3251, 0.9974], ["Ga", 0.3308, 0.6662, 0.9963], ["Ga", 0.3391, 0.1774, 0.999], ["Ga", 0.5113, 0.5087, 0.9939], ["Ga", 0.6708, 0.8387, 0.0], ["Ga", 0.5007, 0.9965, 0.0014], ["Ga", 0.6845, 0.3358, 0.0023], ["Ga", 0.8324, 0.6695, 0.0015], ["Ga", 0.8408, 0.185, 0.0024], ["N", 0.1626, 0.6593, 0.0124], ["N", 0.3354, 0.004, 0.0121], ["N", 0.1668, 0.1575, 0.0152], ["N", 0.3434, 0.5054, 0.0102], ["N", 0.4973, 0.8292, 0.0133], ["N", 0.5159, 0.3408, 0.0113], ["N", 0.6689, 0.6708, 0.013], ["N", 0.8388, 0.011, 0.0119], ["N", 0.6646, 0.1613, 0.0144], ["N", 0.8392, 0.5093, 0.0147], ["N", 0.9975, 0.8342, 0.0141], ["N", 0.023, 0.3343, 0.0123], ["Ga", 0.1673, 0.6649, 0.0525], ["Ga", 0.3345, 0.0025, 0.0524], ["Ga", 0.1662, 0.166, 0.0533], ["Ga", 0.3352, 0.5011, 0.0508], ["Ga", 0.4994, 0.8318, 0.0523], ["Ga", 0.5021, 0.3357, 0.0514], ["Ga", 0.6654, 0.666, 0.0521], ["Ga", 0.8341, 0.0009, 0.0522], ["Ga", 0.6658, 0.1654, 0.0537], ["Ga", 0.834, 0.5019, 0.0537], ["Ga", 0.9988, 0.8337, 0.0533], ["Ga", 0.0045, 0.3332, 0.0524], ["N", 0.0, 0.5, 0.0655], ["N", 0.1667, 0.8333, 0.0655], ["N", 0.0, 0.0, 0.0655], ["N", 0.1667, 0.3333, 0.0655], ["N", 0.3333, 0.6667, 0.0655], ["N", 0.3333, 0.1667, 0.0655], ["N", 0.5, 0.5, 0.0655], ["N", 0.6667, 0.8333, 0.0655], ["N", 0.5, 0.0, 0.0655], ["N", 0.6667, 0.3333, 0.0655], ["N", 0.8333, 0.6667, 0.0655], ["N", 0.8333, 0.1667, 0.0655], ["Ga", 0.0, 0.5, 0.105], ["Ga", 0.1667, 0.8333, 0.105], ["Ga", 0.0, 0.0, 0.105], ["Ga", 0.1667, 0.3333, 0.105], ["Ga", 0.3333, 0.6667, 0.105], ["Ga", 0.3333, 0.1667, 0.105], ["Ga", 0.5, 0.5, 0.105], ["Ga", 0.6667, 0.8333, 0.105], ["Ga", 0.5, 0.0, 0.105], ["Ga", 0.6667, 0.3333, 0.105], ["Ga", 0.8333, 0.6667, 0.105], ["Ga", 0.8333, 0.1667, 0.105], ["N", 0.1667, 0.6667, 0.118], ["N", 0.3333, 1.0, 0.118], ["N", 0.1667, 0.1667, 0.118], ["N", 0.3333, 0.5, 0.118], ["N", 0.5, 0.8333, 0.118], ["N", 0.5, 0.3333, 0.118], ["N", 0.6667, 0.6667, 0.118], ["N", 0.8333, 1.0, 0.118], ["N", 0.6667, 0.1667, 0.118], ["N", 0.8333, 0.5, 0.118], ["N", 0.0, 0.8333, 0.118], ["N", 1.0, 0.3333, 0.118], ["Ga", 0.1667, 0.6667, 0.1576], ["Ga", 0.3333, 1.0, 0.1576], ["Ga", 0.1667, 0.1667, 0.1576], ["Ga", 0.3333, 0.5, 0.1576], ["Ga", 0.5, 0.8333, 0.1576], ["Ga", 0.5, 0.3333, 0.1576], ["Ga", 0.6667, 0.6667, 0.1576], ["Ga", 0.8333, 1.0, 0.1576], ["Ga", 0.6667, 0.1667, 0.1576], ["Ga", 0.8333, 0.5, 0.1576], ["Ga", 0.0, 0.8333, 0.1576], ["Ga", 1.0, 0.3333, 0.1576], ["N", 0.0, 0.5, 0.1705], ["N", 0.1667, 0.8333, 0.1705], ["N", 0.0, 0.0, 0.1705], ["N", 0.1667, 0.3333, 0.1705], ["N", 0.3333, 0.6667, 0.1705], ["N", 0.3333, 0.1667, 0.1705], ["N", 0.5, 0.5, 0.1705], ["N", 0.6667, 0.8333, 0.1705], ["N", 0.5, 0.0, 0.1705], ["N", 0.6667, 0.3333, 0.1705], ["N", 0.8333, 0.6667, 0.1705], ["N", 0.8333, 0.1667, 0.1705], ["Ga", 0.0, 0.5, 0.2101], ["Ga", 0.1667, 0.8333, 0.2101], ["Ga", 0.0, 0.0, 0.2101], ["Ga", 0.1667, 0.3333, 0.2101], ["Ga", 0.3333, 0.6667, 0.2101], ["Ga", 0.3333, 0.1667, 0.2101], ["Ga", 0.5, 0.5, 0.2101], ["Ga", 0.6667, 0.8333, 0.2101], ["Ga", 0.5, 0.0, 0.2101], ["Ga", 0.6667, 0.3333, 0.2101], ["Ga", 0.8333, 0.6667, 0.2101], ["Ga", 0.8333, 0.1667, 0.2101], ["N", 0.1667, 0.6667, 0.223], ["N", 0.3333, 1.0, 0.223], ["N", 0.1667, 0.1667, 0.223], ["N", 0.3333, 0.5, 0.223], ["N", 0.5, 0.8333, 0.223], ["N", 0.5, 0.3333, 0.223], ["N", 0.6667, 0.6667, 0.223], ["N", 0.8333, 1.0, 0.223], ["N", 0.6667, 0.1667, 0.223], ["N", 0.8333, 0.5, 0.223], ["N", 0.0, 0.8333, 0.223], ["N", 1.0, 0.3333, 0.223], ["H", 0.3333, 1.0, 0.2437], ["H", 0.1667, 0.1667, 0.2437], ["H", 0.3333, 0.5, 0.2437], ["H", 0.5, 0.8333, 0.2437], ["H", 0.6667, 0.6667, 0.2437], ["H", 0.6667, 0.1667, 0.2437], ["H", 0.8333, 0.5, 0.2437], ["H", 0.0, 0.8333, 0.2437], ["H", 1.0, 0.3333, 0.2437], ["Ca", 0.5219, 0.3063, 0.8831], ["Ca", 0.8832, 0.9891, 0.6157], ["N", 0.7337, 0.3398, 0.7133], ["O", 0.1277, 0.9486, 0.8105], ["Ca", 0.3463, 0.2553, 0.7395], ["O", 0.6531, 0.8267, 0.6038], ["Al", 0.0568, 0.3688, 0.7365], ["O", 0.9586, 0.131, 0.6532], ["N", 0.6102, 0.8021, 0.8575], ["O", 0.5773, 0.3116, 0.9305], ["Al", 0.1702, 0.0846, 0.7864], ["N", 0.9254, 0.2087, 0.7198], ["O", 0.0858, 0.9369, 0.6574], ["O", 0.7954, 0.1244, 0.6041], ["O", 0.3008, 0.2416, 0.8578], ["O", 0.8414, 0.6839, 0.9621], ["O", 0.518, 0.5186, 0.6047], ["Ca", 0.2166, 0.5228, 0.9244], ["Ca", 0.5366, 0.1954, 0.7856], ["Al", 0.6947, 0.4625, 0.7298], ["N", 0.3472, 0.243, 0.7891], ["N", 0.6815, 0.8499, 0.9625], ["O", 0.4679, 0.9851, 0.6046], ["Ca", 0.4937, 0.8391, 0.6305], ["Ca", 0.8547, 0.0386, 0.9354], ["O", 0.855, 0.8904, 0.7064], ["N", 0.3294, 0.7025, 0.9578], ["Al", 0.3049, 0.8582, 0.951], ["O", 0.1328, 0.5113, 0.7111], ["Ca", 0.5594, 0.0932, 0.9204], ["O", 0.318, 0.1811, 0.6899], ["Al", 0.7603, 0.2028, 0.7282], ["O", 0.3448, 0.5421, 0.8149], ["O", 0.3478, 0.311, 0.9125], ["Ca", 0.1179, 0.9823, 0.7013], ["Ca", 0.6523, 0.7413, 0.7296], ["O", 0.2405, 0.7233, 0.6496], ["O", 0.7977, 0.1915, 0.9197], ["O", 0.2932, 0.8505, 0.771], ["Ca", 0.0619, 0.3291, 0.6807], ["Ca", 0.5204, 0.4487, 0.6717], ["Ca", 0.51, 0.1625, 0.6947], ["Ca", 0.9502, 0.2983, 0.8845], ["O", 0.7216, 0.351, 0.6022], ["Ca", 0.9341, 0.0303, 0.7483], ["O", 0.3107, 0.1514, 0.6099], ["Ca", 0.7961, 0.0363, 0.687], ["O", 0.0402, 0.8374, 0.9166], ["Al", 0.8527, 0.4048, 0.7737], ["Al", 0.7902, 0.4103, 0.6794], ["Al", 0.2632, 0.9508, 0.7466], ["N", 0.1392, 0.0155, 0.7508], ["O", 0.3251, 0.6632, 0.603], ["Al", 0.9488, 0.8966, 0.8957], ["O", 0.0083, 0.9801, 0.962], ["O", 0.7356, 0.4523, 0.8618], ["Ca", 0.0682, 0.0508, 0.8416], ["N", 0.0289, 0.4396, 0.7682], ["Al", 0.5183, 0.8268, 0.9503], ["O", 0.2917, 0.4137, 0.6666], ["Ca", 0.8192, 0.3945, 0.9349], ["Ca", 0.1947, 0.175, 0.6478], ["Ca", 0.4419, 0.4053, 0.8222], ["Al", 0.6299, 0.8139, 0.893], ["Ca", 0.8583, 0.7826, 0.6659], ["O", 0.5514, 0.9957, 0.8059], ["O", 0.9635, 0.833, 0.8638], ["Al", 0.1818, 0.6744, 0.6158], ["O", 0.0301, 0.1317, 0.7963], ["Ca", 0.3254, 0.484, 0.624], ["Ca", 0.8277, 0.7145, 0.7858], ["Al", 0.458, 0.3675, 0.9423], ["Ca", 0.8447, 0.5306, 0.6267], ["Ca", 0.2637, 0.9527, 0.8822], ["Ca", 0.2766, 0.9594, 0.6337], ["Ca", 0.9584, 0.3074, 0.6232], ["O", 0.2361, 0.7756, 0.8571], ["N", 0.5443, 0.5435, 0.9559], ["O", 0.6622, 0.6152, 0.8148], ["O", 0.998, 0.4775, 0.85], ["Ca", 0.0857, 0.6501, 0.6837], ["O", 0.0199, 0.5086, 0.9122], ["Ca", 0.2051, 0.097, 0.9345], ["O", 0.6191, 0.6866, 0.652], ["N", 0.0534, 0.0953, 0.8956], ["Ca", 0.0106, 0.6421, 0.8779], ["O", 0.7379, 0.2143, 0.7638], ["Al", 0.6998, 0.7075, 0.946], ["O", 0.6311, 0.0304, 0.7169], ["O", 0.4369, 0.0951, 0.7428], ["Ca", 0.2072, 0.6563, 0.7483], ["O", 0.8391, 0.3394, 0.9779], ["O", 0.4872, 0.098, 0.8773], ["O", 0.4369, 0.7296, 0.7303], ["Ca", 0.2344, 0.5694, 0.8505], ["O", 0.7945, 0.2065, 0.8471], ["O", 0.5381, 0.8625, 0.9151], ["O", 0.1938, 0.4105, 0.8844], ["O", 0.4905, 0.9732, 0.9633], ["Ca", 0.8146, 0.1517, 0.8034], ["Ca", 0.3478, 0.5137, 0.711], ["Al", 0.82, 0.3806, 0.8411], ["O", 0.3202, 0.9709, 0.9254], ["Ca", 0.6137, 0.1722, 0.628], ["N", 0.3086, 0.2674, 0.9686], ["O", 0.5138, 0.0023, 0.6624], ["O", 0.2164, 0.8384, 0.7161], ["O", 0.7305, 0.8484, 0.7701], ["O", 0.1563, 0.8051, 0.6026], ["Ca", 0.5869, 0.0081, 0.8523], ["Al", 0.0023, 0.8214, 0.9509], ["Al", 0.6555, 0.6772, 0.6171], ["Ca", 0.4191, 0.8597, 0.6973], ["Ca", 0.7372, 0.6697, 0.8564], ["O", 0.9241, 0.4011, 0.6615], ["O", 0.862, 0.5945, 0.6768], ["O", 0.2128, 0.3601, 0.7421], ["N", 0.8325, 0.7186, 0.6093], ["N", 0.5603, 0.4988, 0.7198], ["Al", 0.2198, 0.2661, 0.8866], ["O", 0.1432, 0.3029, 0.6059], ["O", 0.7931, 0.5192, 0.7601], ["Ca", 0.1892, 0.3701, 0.7876], ["O", 0.1475, 0.8249, 0.9667], ["Ca", 0.2767, 0.8738, 0.8151], ["N", 0.7655, 0.7957, 0.911], ["Ca", 0.5332, 0.9399, 0.759], ["Ca", 0.5592, 0.7434, 0.8113], ["O", 0.7754, 0.3633, 0.8064], ["O", 0.0293, 0.5218, 0.6054], ["O", 0.6351, 0.3357, 0.6601]]}, "structure_after_r2scan": {"lattice_angstrom": [[9.567, 5.524, 0.0], [-9.567, 5.524, 0.0], [0.0, 0.0, 49.448]], "sites_fractional": [["Ga", 0.9984, 0.5039, 0.5677], ["Ga", 0.1659, 0.8333, 0.5666], ["Ga", 0.0024, 0.0004, 0.5581], ["Ga", 0.162, 0.3309, 0.5694], ["Ga", 0.3322, 0.6654, 0.5655], ["Ga", 0.328, 0.163, 0.5714], ["Ga", 0.4975, 0.4952, 0.5666], ["Ga", 0.6597, 0.8292, 0.5665], ["Ga", 0.4919, 1.0, 0.5688], ["Ga", 0.6721, 0.3352, 0.5678], ["Ga", 0.8301, 0.6733, 0.5715], ["Ga", 0.821, 0.1591, 0.5678], ["N", 0.1656, 0.6659, 0.5535], ["N", 0.3286, 0.0014, 0.5545], ["N", 0.1676, 0.1704, 0.5542], ["N", 0.3288, 0.4953, 0.5546], ["N", 0.4974, 0.8355, 0.5543], ["N", 0.4977, 0.3274, 0.5559], ["N", 0.663, 0.665, 0.554], ["N", 0.8306, 0.9958, 0.5541], ["N", 0.66, 0.1623, 0.554], ["N", 0.8354, 0.5093, 0.5549], ["N", 0.9979, 0.8309, 0.554], ["N", 0.9934, 0.3309, 0.5561], ["Ga", 0.1662, 0.6661, 0.5146], ["Ga", 0.3335, 0.001, 0.5155], ["Ga", 0.1707, 0.1705, 0.5144], ["Ga", 0.3329, 0.4993, 0.5152], ["Ga", 0.4995, 0.8345, 0.515], ["Ga", 0.4998, 0.3317, 0.516], ["Ga", 0.6669, 0.6661, 0.5152], ["Ga", 0.8306, 0.9996, 0.514], ["Ga", 0.665, 0.166, 0.5152], ["Ga", 0.8337, 0.5018, 0.5157], ["Ga", 0.9991, 0.8293, 0.5143], ["Ga", 0.9993, 0.3335, 0.516], ["N", 0.0, 0.5, 0.502], ["N", 0.1667, 0.8333, 0.502], ["N", 0.0, 0.0, 0.502], ["N", 0.1667, 0.3333, 0.502], ["N", 0.3333, 0.6667, 0.502], ["N", 0.3333, 0.1667, 0.502], ["N", 0.5, 0.5, 0.502], ["N", 0.6667, 0.8333, 0.502], ["N", 0.5, 0.0, 0.502], ["N", 0.6667, 0.3333, 0.502], ["N", 0.8333, 0.6667, 0.502], ["N", 0.8333, 0.1667, 0.502], ["Ga", 0.0, 0.5, 0.4624], ["Ga", 0.1667, 0.8333, 0.4624], ["Ga", 0.0, 0.0, 0.4624], ["Ga", 0.1667, 0.3333, 0.4624], ["Ga", 0.3333, 0.6667, 0.4624], ["Ga", 0.3333, 0.1667, 0.4624], ["Ga", 0.5, 0.5, 0.4624], ["Ga", 0.6667, 0.8333, 0.4624], ["Ga", 0.5, 0.0, 0.4624], ["Ga", 0.6667, 0.3333, 0.4624], ["Ga", 0.8333, 0.6667, 0.4624], ["Ga", 0.8333, 0.1667, 0.4624], ["N", 0.1667, 0.6667, 0.4494], ["N", 0.3333, 1.0, 0.4494], ["N", 0.1667, 0.1667, 0.4494], ["N", 0.3333, 0.5, 0.4494], ["N", 0.5, 0.8333, 0.4494], ["N", 0.5, 0.3333, 0.4494], ["N", 0.6667, 0.6667, 0.4494], ["N", 0.8333, 1.0, 0.4494], ["N", 0.6667, 0.1667, 0.4494], ["N", 0.8333, 0.5, 0.4494], ["N", 0.0, 0.8333, 0.4494], ["N", 1.0, 0.3333, 0.4494], ["Ga", 0.1667, 0.6667, 0.4098], ["Ga", 0.3333, 1.0, 0.4098], ["Ga", 0.1667, 0.1667, 0.4098], ["Ga", 0.3333, 0.5, 0.4098], ["Ga", 0.5, 0.8333, 0.4098], ["Ga", 0.5, 0.3333, 0.4098], ["Ga", 0.6667, 0.6667, 0.4098], ["Ga", 0.8333, 1.0, 0.4098], ["Ga", 0.6667, 0.1667, 0.4098], ["Ga", 0.8333, 0.5, 0.4098], ["Ga", 0.0, 0.8333, 0.4098], ["Ga", 1.0, 0.3333, 0.4098], ["N", 0.0, 0.5, 0.3969], ["N", 0.1667, 0.8333, 0.3969], ["N", 0.0, 0.0, 0.3969], ["N", 0.1667, 0.3333, 0.3969], ["N", 0.3333, 0.6667, 0.3969], ["N", 0.3333, 0.1667, 0.3969], ["N", 0.5, 0.5, 0.3969], ["N", 0.6667, 0.8333, 0.3969], ["N", 0.5, 0.0, 0.3969], ["N", 0.6667, 0.3333, 0.3969], ["N", 0.8333, 0.6667, 0.3969], ["N", 0.8333, 0.1667, 0.3969], ["Ga", 0.0, 0.5, 0.3573], ["Ga", 0.1667, 0.8333, 0.3573], ["Ga", 0.0, 0.0, 0.3573], ["Ga", 0.1667, 0.3333, 0.3573], ["Ga", 0.3333, 0.6667, 0.3573], ["Ga", 0.3333, 0.1667, 0.3573], ["Ga", 0.5, 0.5, 0.3573], ["Ga", 0.6667, 0.8333, 0.3573], ["Ga", 0.5, 0.0, 0.3573], ["Ga", 0.6667, 0.3333, 0.3573], ["Ga", 0.8333, 0.6667, 0.3573], ["Ga", 0.8333, 0.1667, 0.3573], ["N", 0.1667, 0.6667, 0.3444], ["N", 0.3333, 1.0, 0.3444], ["N", 0.1667, 0.1667, 0.3444], ["N", 0.3333, 0.5, 0.3444], ["N", 0.5, 0.8333, 0.3444], ["N", 0.5, 0.3333, 0.3444], ["N", 0.6667, 0.6667, 0.3444], ["N", 0.8333, 1.0, 0.3444], ["N", 0.6667, 0.1667, 0.3444], ["N", 0.8333, 0.5, 0.3444], ["N", 0.0, 0.8333, 0.3444], ["N", 1.0, 0.3333, 0.3444], ["H", 0.3333, 1.0, 0.3238], ["H", 0.1667, 0.1667, 0.3238], ["H", 0.3333, 0.5, 0.3238], ["H", 0.5, 0.8333, 0.3238], ["H", 0.6667, 0.6667, 0.3238], ["H", 0.6667, 0.1667, 0.3238], ["H", 0.8333, 0.5, 0.3238], ["H", 0.0, 0.8333, 0.3238], ["H", 1.0, 0.3333, 0.3238], ["Ga", 0.9905, 0.4857, 0.0019], ["Ga", 0.1618, 0.8305, 0.0042], ["Ga", 0.0021, 0.0015, 0.0], ["Ga", 0.2013, 0.3246, 0.9971], ["Ga", 0.3293, 0.6656, 0.9964], ["Ga", 0.337, 0.177, 0.9988], ["Ga", 0.5112, 0.5091, 0.9938], ["Ga", 0.6695, 0.8382, 0.9999], ["Ga", 0.4997, 0.9962, 0.0012], ["Ga", 0.6838, 0.3358, 0.0018], ["Ga", 0.8315, 0.6693, 0.0013], ["Ga", 0.8401, 0.1845, 0.0023], ["N", 0.1614, 0.6595, 0.0124], ["N", 0.3343, 0.0036, 0.012], ["N", 0.166, 0.1576, 0.0153], ["N", 0.3426, 0.5047, 0.0103], ["N", 0.4966, 0.8294, 0.0133], ["N", 0.5146, 0.3401, 0.0112], ["N", 0.6685, 0.6707, 0.0131], ["N", 0.838, 0.0106, 0.0119], ["N", 0.6642, 0.1616, 0.0142], ["N", 0.8379, 0.5089, 0.0147], ["N", 0.9967, 0.8342, 0.0141], ["N", 0.0213, 0.3345, 0.0122], ["Ga", 0.167, 0.6648, 0.0523], ["Ga", 0.3344, 0.0026, 0.0522], ["Ga", 0.1659, 0.166, 0.0533], ["Ga", 0.335, 0.501, 0.0507], ["Ga", 0.4992, 0.8318, 0.0522], ["Ga", 0.5021, 0.3356, 0.0512], ["Ga", 0.6654, 0.666, 0.052], ["Ga", 0.834, 0.001, 0.052], ["Ga", 0.6656, 0.1655, 0.0535], ["Ga", 0.8338, 0.5019, 0.0536], ["Ga", 0.9985, 0.8336, 0.0532], ["Ga", 0.0046, 0.3333, 0.0523], ["N", 0.0, 0.5, 0.0655], ["N", 0.1667, 0.8333, 0.0655], ["N", 0.0, 0.0, 0.0655], ["N", 0.1667, 0.3333, 0.0655], ["N", 0.3333, 0.6667, 0.0655], ["N", 0.3333, 0.1667, 0.0655], ["N", 0.5, 0.5, 0.0655], ["N", 0.6667, 0.8333, 0.0655], ["N", 0.5, 0.0, 0.0655], ["N", 0.6667, 0.3333, 0.0655], ["N", 0.8333, 0.6667, 0.0655], ["N", 0.8333, 0.1667, 0.0655], ["Ga", 0.0, 0.5, 0.105], ["Ga", 0.1667, 0.8333, 0.105], ["Ga", 0.0, 0.0, 0.105], ["Ga", 0.1667, 0.3333, 0.105], ["Ga", 0.3333, 0.6667, 0.105], ["Ga", 0.3333, 0.1667, 0.105], ["Ga", 0.5, 0.5, 0.105], ["Ga", 0.6667, 0.8333, 0.105], ["Ga", 0.5, 0.0, 0.105], ["Ga", 0.6667, 0.3333, 0.105], ["Ga", 0.8333, 0.6667, 0.105], ["Ga", 0.8333, 0.1667, 0.105], ["N", 0.1667, 0.6667, 0.118], ["N", 0.3333, 1.0, 0.118], ["N", 0.1667, 0.1667, 0.118], ["N", 0.3333, 0.5, 0.118], ["N", 0.5, 0.8333, 0.118], ["N", 0.5, 0.3333, 0.118], ["N", 0.6667, 0.6667, 0.118], ["N", 0.8333, 1.0, 0.118], ["N", 0.6667, 0.1667, 0.118], ["N", 0.8333, 0.5, 0.118], ["N", 0.0, 0.8333, 0.118], ["N", 1.0, 0.3333, 0.118], ["Ga", 0.1667, 0.6667, 0.1576], ["Ga", 0.3333, 1.0, 0.1576], ["Ga", 0.1667, 0.1667, 0.1576], ["Ga", 0.3333, 0.5, 0.1576], ["Ga", 0.5, 0.8333, 0.1576], ["Ga", 0.5, 0.3333, 0.1576], ["Ga", 0.6667, 0.6667, 0.1576], ["Ga", 0.8333, 1.0, 0.1576], ["Ga", 0.6667, 0.1667, 0.1576], ["Ga", 0.8333, 0.5, 0.1576], ["Ga", 0.0, 0.8333, 0.1576], ["Ga", 1.0, 0.3333, 0.1576], ["N", 0.0, 0.5, 0.1705], ["N", 0.1667, 0.8333, 0.1705], ["N", 0.0, 0.0, 0.1705], ["N", 0.1667, 0.3333, 0.1705], ["N", 0.3333, 0.6667, 0.1705], ["N", 0.3333, 0.1667, 0.1705], ["N", 0.5, 0.5, 0.1705], ["N", 0.6667, 0.8333, 0.1705], ["N", 0.5, 0.0, 0.1705], ["N", 0.6667, 0.3333, 0.1705], ["N", 0.8333, 0.6667, 0.1705], ["N", 0.8333, 0.1667, 0.1705], ["Ga", 0.0, 0.5, 0.2101], ["Ga", 0.1667, 0.8333, 0.2101], ["Ga", 0.0, 0.0, 0.2101], ["Ga", 0.1667, 0.3333, 0.2101], ["Ga", 0.3333, 0.6667, 0.2101], ["Ga", 0.3333, 0.1667, 0.2101], ["Ga", 0.5, 0.5, 0.2101], ["Ga", 0.6667, 0.8333, 0.2101], ["Ga", 0.5, 0.0, 0.2101], ["Ga", 0.6667, 0.3333, 0.2101], ["Ga", 0.8333, 0.6667, 0.2101], ["Ga", 0.8333, 0.1667, 0.2101], ["N", 0.1667, 0.6667, 0.223], ["N", 0.3333, 1.0, 0.223], ["N", 0.1667, 0.1667, 0.223], ["N", 0.3333, 0.5, 0.223], ["N", 0.5, 0.8333, 0.223], ["N", 0.5, 0.3333, 0.223], ["N", 0.6667, 0.6667, 0.223], ["N", 0.8333, 1.0, 0.223], ["N", 0.6667, 0.1667, 0.223], ["N", 0.8333, 0.5, 0.223], ["N", 0.0, 0.8333, 0.223], ["N", 1.0, 0.3333, 0.223], ["H", 0.3333, 1.0, 0.2437], ["H", 0.1667, 0.1667, 0.2437], ["H", 0.3333, 0.5, 0.2437], ["H", 0.5, 0.8333, 0.2437], ["H", 0.6667, 0.6667, 0.2437], ["H", 0.6667, 0.1667, 0.2437], ["H", 0.8333, 0.5, 0.2437], ["H", 0.0, 0.8333, 0.2437], ["H", 1.0, 0.3333, 0.2437], ["Ca", 0.5161, 0.3035, 0.883], ["Ca", 0.8825, 0.9715, 0.6193], ["N", 0.7294, 0.3338, 0.7132], ["O", 0.0636, 0.9055, 0.8051], ["Ca", 0.3377, 0.2587, 0.7451], ["O", 0.6499, 0.8177, 0.6042], ["Al", 0.0452, 0.3665, 0.7377], ["O", 0.9464, 0.1366, 0.6532], ["N", 0.5929, 0.7898, 0.8581], ["O", 0.5701, 0.3063, 0.9305], ["Al", 0.138, 0.0624, 0.7842], ["N", 0.9157, 0.2034, 0.7213], ["O", 0.0431, 0.9355, 0.6533], ["O", 0.8031, 0.1163, 0.6038], ["O", 0.2924, 0.2371, 0.8579], ["O", 0.839, 0.6845, 0.9622], ["O", 0.5025, 0.5079, 0.6037], ["Ca", 0.2089, 0.523, 0.924], ["Ca", 0.5083, 0.157, 0.7856], ["Al", 0.6786, 0.4462, 0.73], ["N", 0.3188, 0.2089, 0.7918], ["N", 0.6774, 0.8474, 0.9624], ["O", 0.4702, 0.9952, 0.6056], ["Ca", 0.4951, 0.8414, 0.6295], ["Ca", 0.8499, 0.035, 0.9346], ["O", 0.8215, 0.8755, 0.7054], ["N", 0.3253, 0.7004, 0.958], ["Al", 0.3007, 0.8556, 0.951], ["O", 0.1237, 0.5054, 0.7116], ["Ca", 0.5538, 0.0894, 0.9198], ["O", 0.322, 0.1409, 0.6745], ["Al", 0.7511, 0.1978, 0.7299], ["O", 0.33, 0.5323, 0.8152], ["O", 0.3427, 0.308, 0.9122], ["Ca", 0.1209, 0.9841, 0.6961], ["Ca", 0.6356, 0.7159, 0.7295], ["O", 0.2459, 0.7308, 0.65], ["O", 0.7933, 0.1888, 0.9198], ["O", 0.2911, 0.8589, 0.7697], ["Ca", 0.0457, 0.3182, 0.6818], ["Ca", 0.4948, 0.4093, 0.6705], ["Ca", 0.5111, 0.1533, 0.6952], ["Ca", 0.9422, 0.2913, 0.8841], ["O", 0.7293, 0.3421, 0.6021], ["Ca", 0.9123, 0.013, 0.745], ["O", 0.286, 0.141, 0.6071], ["Ca", 0.7714, 0.0314, 0.6859], ["O", 0.0358, 0.8383, 0.9165], ["Al", 0.8369, 0.4018, 0.7747], ["Al", 0.7902, 0.4089, 0.6801], ["Al", 0.2572, 0.954, 0.7442], ["N", 0.1262, 0.0125, 0.7473], ["O", 0.3237, 0.6669, 0.603], ["Al", 0.9434, 0.8952, 0.8953], ["O", 0.0055, 0.9795, 0.9621], ["O", 0.7373, 0.4531, 0.8637], ["Ca", 0.0639, 0.0456, 0.8398], ["N", 0.0172, 0.4449, 0.7686], ["Al", 0.5141, 0.825, 0.9504], ["O", 0.2742, 0.3939, 0.6681], ["Ca", 0.8116, 0.3911, 0.9343], ["Ca", 0.1787, 0.1792, 0.6431], ["Ca", 0.427, 0.3928, 0.8216], ["Al", 0.6206, 0.8077, 0.8932], ["Ca", 0.8279, 0.7621, 0.6679], ["O", 0.56, 0.9815, 0.8049], ["O", 0.958, 0.8313, 0.8634], ["Al", 0.1828, 0.6813, 0.6162], ["O", 0.0112, 0.1216, 0.7956], ["Ca", 0.3308, 0.4998, 0.6275], ["Ca", 0.8167, 0.7135, 0.7867], ["Al", 0.4524, 0.3644, 0.9421], ["Ca", 0.8402, 0.5232, 0.6275], ["Ca", 0.2571, 0.9473, 0.8819], ["Ca", 0.2687, 0.9739, 0.6342], ["Ca", 0.9595, 0.3081, 0.6224], ["O", 0.2206, 0.7713, 0.8554], ["N", 0.5419, 0.5403, 0.9558], ["O", 0.6478, 0.6074, 0.8156], ["O", 0.9929, 0.472, 0.8497], ["Ca", 0.0821, 0.6416, 0.6834], ["O", 0.0134, 0.5076, 0.9122], ["Ca", 0.2007, 0.0938, 0.934], ["O", 0.5931, 0.6554, 0.6509], ["N", 0.0458, 0.0929, 0.8957], ["Ca", 0.9952, 0.633, 0.8776], ["O", 0.7253, 0.2135, 0.7649], ["Al", 0.696, 0.7054, 0.9458], ["O", 0.6175, 0.027, 0.7192], ["O", 0.4241, 0.1068, 0.7405], ["Ca", 0.2011, 0.6567, 0.7472], ["O", 0.8388, 0.3416, 0.9772], ["O", 0.4798, 0.0947, 0.8772], ["O", 0.428, 0.7192, 0.7293], ["Ca", 0.2316, 0.5684, 0.8517], ["O", 0.7824, 0.2007, 0.8479], ["O", 0.531, 0.8588, 0.9153], ["O", 0.1859, 0.4064, 0.885], ["O", 0.486, 0.9712, 0.9633], ["Ca", 0.8008, 0.1439, 0.8035], ["Ca", 0.3343, 0.5014, 0.711], ["Al", 0.8123, 0.3756, 0.8418], ["O", 0.315, 0.9654, 0.9251], ["Ca", 0.634, 0.1665, 0.6295], ["N", 0.304, 0.2653, 0.9684], ["O", 0.5619, 0.9958, 0.6639], ["O", 0.2178, 0.8413, 0.7139], ["O", 0.7078, 0.8329, 0.7688], ["O", 0.1587, 0.8122, 0.6031], ["Ca", 0.5722, 0.9983, 0.8514], ["Al", 0.9991, 0.8211, 0.9507], ["Al", 0.6442, 0.6616, 0.6165], ["Ca", 0.4188, 0.8507, 0.6959], ["Ca", 0.7277, 0.6654, 0.8564], ["O", 0.9264, 0.4065, 0.6613], ["O", 0.8611, 0.5926, 0.6787], ["O", 0.2038, 0.3629, 0.7447], ["N", 0.8207, 0.7021, 0.609], ["N", 0.5362, 0.4696, 0.7191], ["Al", 0.2121, 0.2621, 0.8866], ["O", 0.1539, 0.3198, 0.6066], ["O", 0.7742, 0.5128, 0.7602], ["Ca", 0.1624, 0.363, 0.7896], ["O", 0.1437, 0.8237, 0.9666], ["Ca", 0.2039, 0.8226, 0.812], ["N", 0.7602, 0.7933, 0.9107], ["Ca", 0.5351, 0.9156, 0.7592], ["Ca", 0.5448, 0.7359, 0.8119], ["O", 0.7642, 0.3613, 0.8076], ["O", 0.0304, 0.5277, 0.6058], ["O", 0.6403, 0.3304, 0.6596]]}, "definitions": "The barrier for holes is the channel's valence edge less the insulator's, and that for electrons is the insulator's conduction edge less the channel's. By our own rule, the glass's valence edge passes over one filled level for every 20 anions, which in oxides usually puts it 0.2 to 0.7 eV under the highest, and with nitrogen can put it further. Its conduction edge passes over up to as many empty levels that are spread over fewer than ten atoms.", "run_times": ["r²SCAN and HSE06 on the channel's crystal (4 atoms): 11 s on 16 vCPUs (Intel Xeon).", "melt, quench and vibrations of the glass with PET-MAD, 6 runs (117 atoms): 1,423 to 1,613 s each on 4 vCPUs (AMD EPYC).", "r²SCAN relaxation of the glass in the DFT code, 6 runs (117 atoms): 205 to 832 s each on 16 vCPUs (AMD EPYC, Intel Xeon).", "levels of the glass in the DFT code, once with HSE06 and twice with dielectric-dependent PBE0, 6 runs (117 atoms): 397 to 1,168 s each on 16 vCPUs (Intel Xeon).", "melt and quench of the insulator on the channel with PET-MAD, 10 runs (299 atoms): 683 to 2,043 s each on 16 vCPUs (AMD EPYC).", "r²SCAN relaxation of the stack in the DFT code, 10 runs (389 atoms): 645 to 1,623 s each on 16 vCPUs (AMD EPYC, Intel Xeon)."]}